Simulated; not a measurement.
{"formula": "YPt7Sn2Ge2", "space_group": "I4/mmm", "property": "electric field gradients and quadrupole couplings", "method": {"name": "r²SCAN", "program": "dft", "known_error": "These runs use's own PAW data, which differ from the ground state's."}, "notes": ["The gradients are for atoms at rest. Vzz is the tensor's principal value of largest size. A coupling is the size of eQVzz/h, for the isotope's tabulated quadrupole moment Q (Stone, IAEA, INDC(NDS)-0833, 2021). A site's number counts its element's sites in the structure's order.", "Spin–orbit coupling is left out, which can move the gradients at and beside Pt and Sn. In our tests it moved some heavy elements' by next to nothing, and Bi's in Bi₂Se₃ by over half."], "caution": "Some of these results are doubtful; see the notes after them.", "structure": {"cell": {"a": 3.911, "c": 31.119}, "sites": [["Y", "2a", 0, 0, 0], ["Pt", "2b", 0, 0, 0.5], ["Pt", "4e", 0, 0, 0.3017], ["Pt", "8g", 0, 0.5, 0.0713], ["Sn", "4e", 0, 0, 0.2132], ["Ge", "4e", 0, 0, 0.3799]], "relaxed_in": "r²SCAN", "starting_structure": "a calculated one from the Alexandria database"}, "values": {"sites": {"Y": {"Vzz_1e21_V_per_m2": -3.94, "asymmetry": 0.0}, "Pt1": {"Vzz_1e21_V_per_m2": -37.0, "asymmetry": 0.0, "Vzz_axis": "along c"}, "Pt2": {"Vzz_1e21_V_per_m2": -24.5, "asymmetry": 0.0, "Vzz_axis": "along c (towards a neighbouring Ge)"}, "Pt3": {"Vzz_1e21_V_per_m2": 13.9, "asymmetry": 0.12, "Vzz_axis": "along c"}, "Sn": {"Vzz_1e21_V_per_m2": -1.08, "asymmetry": 0.0}, "Ge": {"Vzz_1e21_V_per_m2": -9.06, "asymmetry": 0.0, "isotope": "73Ge", "quadrupole_coupling_size_MHz": 42.9, "highest_NQR_line_MHz": 7.15}}}, "ground_state": {"method": "r²SCAN", "program": "dft", "energy_above_hull_meV_per_atom": 111, "magnetic_order": "none"}, "notes_on_the_results": {"notes": ["By Löwdin's projections in the DFT code, Pt1's d orbitals hold 9.09 electrons, and dxy + dx²−y² − (dxz + dyz)/2 − dz² is 0.00, with z along the axis of Vzz; Pt2's d orbitals hold 9.05 electrons, and dxy + dx²−y² − (dxz + dyz)/2 − dz² is +0.05, with z along the axis of Vzz; Pt3's d orbitals hold 8.98 electrons, and dxy + dx²−y² − (dxz + dyz)/2 − dz² is −0.07, with z along the axis of Vzz. These counts move charge from anions to cations, so they compare only between sites with like neighbours, and to about 0.03 electron. A positive imbalance makes Vzz more positive, but uneven p orbitals, which aren't counted, often outweigh it.", "The gradient at Pt1, Pt2 and Pt3 is what is left of large parts that cancel.", "At Y, Sn and Ge, a coarser mesh of k-points may change the gradient by up to a quarter, or by 0.04 × 10²¹ V/m² where it is small.", "We haven't compared a gradient at Pt1, Pt2 and Pt3 with measurement, so the known error doesn't cover it."]}, "run_times": {"this_property": ["r²SCAN single point with electric field gradients (12 atoms, 784 k-points): 1.8 min on 4 vCPUs (Intel Xeon).", "r²SCAN single point with electric field gradients on a coarser k-mesh as a check (12 atoms, 400 k-points): 36 s on 4 vCPUs (Intel Xeon).", "r²SCAN single point (12 atoms, 400 k-points): 29 s on 4 vCPUs (AMD EPYC).", "Together these used 11 vCPU-minutes."]}}